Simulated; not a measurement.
{"formula": "CaGe(BO3)2", "space_group": "R-3", "property": "Seebeck coefficient against doping and temperature", "of": {"carriers": "electrons"}, "method": {"name": "Boltzmann equation at a constant relaxation time, on HSE06's bands with spin–orbit coupling, as our own script fitted them to its levels and r²SCAN's", "program": "The DFT code and BoltzTraP2 26.3.1", "known_error": "In our only tests with gaps over 1 eV in r²SCAN, on three oxides and TiCoSb, whose gaps reach 2.2 eV, it fell short of all 14 measured coefficients, typically by a third."}, "notes": ["BoltzTraP2 interpolated the bands from 218 k-points that symmetry leaves distinct, and misses further points near the edges by about 1 meV.", "Each mass is that of one parabolic band with as many electrons and the same conductivity or Seebeck coefficient.", "The values without an axis are for grains of all orientations side by side.", "While one sign of carrier conducts, the coefficient depends on how the relaxation time changes with energy, and not on its length. The second set of values has scattering in proportion to the density of states, which in doped crystals missed measurements by more, nearly always falling short, and sometimes had the wrong sign.", "The highest power factor is sought among the dopings of 10¹⁷ to 10²¹ per cm³ that give the coefficient the carriers' own sign, and leave the Fermi level within 0.5 eV of the gap.", "Doping only moves the Fermi level in the static crystal's bands, which is crude at 10²¹ per cm³. Phonon drag and polarons are left out, and whether the crystal can be so doped or so heated isn't calculated.", "The remaining notes are on the crystal's structure and ground state.", "The gap in r²SCAN is typically 20 to 30% too narrow, by our tests."], "structure": {"cell": {"a": 4.708, "c": 15.637}, "sites": [["Ca", "3a", 0, 0, 0], ["Ge", "3b", 0, 0, 0.5], ["B", "6c", 0, 0, 0.2335], ["O", "18f", 0.0207, 0.4013, 0.9042]], "relaxed_in": "r²SCAN", "starting_structure": "a calculated one, made by putting other elements into a structure from the Materials Project or the Crystallography Open Database and relaxing it with the learned potential PET-OMat"}, "values": {"net_doping_per_cm3": [1e+18, 1e+19, 1e+20, 1e+21], "seebeck_coefficient_microvolt_per_K": {"300 K": [-546, -350, -172, -47], "600 K": [-648, -450, -257, -87], "900 K": [-696, -498, -302, -117]}, "seebeck_coefficient_with_scattering_by_density_of_states_microvolt_per_K": {"300 K": [-481, -286, -114, -41], "600 K": [-588, -391, -205, -73], "900 K": [-651, -453, -261, -99]}, "seebeck_coefficient_by_axis_microvolt_per_K": {"a": {"300 K": [-550, -354, -177, -48], "600 K": [-653, -455, -262, -88], "900 K": [-700, -502, -305, -118]}, "c": {"300 K": [-516, -320, -134, -26], "600 K": [-596, -398, -205, -57], "900 K": [-645, -447, -252, -87]}}, "conductivity_over_relaxation_time_1e18_per_ohm_m_s": {"300 K": [0.022, 0.22, 2.2, 21], "600 K": [0.022, 0.22, 2.2, 21], "900 K": [0.021, 0.21, 2.1, 20]}, "conductivity_over_relaxation_time_by_axis_1e18_per_ohm_m_s": {"a": {"300 K": [0.029, 0.29, 2.9, 31], "600 K": [0.03, 0.3, 3.0, 30], "900 K": [0.03, 0.3, 3.0, 29]}, "c": {"300 K": [0.0088, 0.087, 0.76, 3.1], "600 K": [0.0061, 0.061, 0.55, 3.0], "900 K": [0.0047, 0.046, 0.44, 2.9]}}, "fermi_level_above_the_conduction_band_bottom_eV": {"300 K": [-0.1, -0.04, 0.04, 0.21], "600 K": [-0.25, -0.13, 0.0, 0.21], "900 K": [-0.43, -0.25, -0.06, 0.2]}, "conductivity_mass_in_electron_masses": {"300 K": [1.3, 1.3, 1.3, 1.3], "600 K": [1.3, 1.3, 1.3, 1.3], "900 K": [1.3, 1.3, 1.3, 1.4]}, "seebeck_mass_in_electron_masses": {"300 K": [1.5, 1.5, 1.6, 1.6], "600 K": [1.7, 1.7, 1.7, 1.5], "900 K": [1.6, 1.6, 1.6, 1.4]}, "highest_power_factor_over_relaxation_time_1e10_W_per_m_K2_s": {"300 K": 8.0, "600 K": 20, "900 K": 30}, "doping_at_that_power_factor_per_cm3": {"300 K": 3e+20, "600 K": 4e+20, "900 K": 6e+20}, "seebeck_coefficient_at_that_power_factor_microvolt_per_K": {"300 K": -103, "600 K": -149, "900 K": -161}, "gap_of_these_bands_eV": 6.7}, "ground_state": {"method": "r²SCAN", "program": "dft", "energy_above_hull_meV_per_atom": 6, "magnetic_order": "none"}, "notes_on_the_results": {"notes": ["The bands are r²SCAN's, corrected by a fit to HSE06's own levels at 56 k-points. Near the edges the fit misses a point that is left out of it by about 4 meV, on average.", "The bands have a gap of 6.70 eV, against a gap of 5.50 eV in r²SCAN with spin–orbit coupling.", "Within 0.3 eV of their bottom, the conduction bands have minima at the zone-boundary point k = (0, 0, 1.5) (one valley). Here k is in the reciprocal axes of the conventional cell. Valleys with a barrier of under 15 meV between them count as one."]}, "run_times": {"this_property": ["r²SCAN+SOC single point with band energies, 4 runs (10 atoms, 100 k-points): from 6 s (bands at 14 k-points) to 16 s (bands at 108 k-points) on 16 vCPUs (AMD EPYC), summing to 45 s.", "Gaussian-process model of a hybrid's correction to the bands, 3 runs: 1 to 2 s each on 4 vCPUs (Intel Xeon), summing to 5 s.", "HSE06+SOC single point with band energies, 2 runs (10 atoms, 4×4×4 k-mesh, light settings): 53 s (bands at 23 k-points) and 56 s (bands at 19 k-points) on 16 vCPUs (AMD EPYC).", "BoltzTraP2, band interpolation and Boltzmann transport (10 atoms, 7 bands, 218 irreducible k-points): 9 s on 4 vCPUs (Intel Xeon).", "BoltzTraP2, band interpolation and search for valleys (10 atoms, 7 bands, 218 irreducible k-points): 4 s on 4 vCPUs (Intel Xeon).", "Together these used 42 vCPU-minutes."]}}